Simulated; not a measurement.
{"formula": "Pb7Bi4Se13", "space_group": "C2/m", "property": "relaxed structure and ground state", "method": {"name": "r²SCAN-L", "program": "VASP 6.6.1", "in_general": "The crystal is relaxed with density functional theory in VASP, a plane-wave PAW code, using r²SCAN-L, a meta-GGA functional that takes the density's Laplacian in place of the orbitals' kinetic energy, with spin. DFT starts from a learned potential's guess (PET-MAD or PET-OMat) where that lies near the starting structure, and from the starting structure too where the guess goes far. A few collinear magnetic orders are tried wherever a moment survives, and the relaxation keeps the starting symmetry unless such an order lowers it. All this is at 0 K, for perfectly ordered crystals, without zero-point energy, spin–orbit coupling, a Hubbard U or long-range dispersion forces. VASP gives the energies, forces and stresses, and our own optimiser moves the atoms and the cell, with the stress corrected for the finite cutoff. With moments it converges badly in VASP at these settings. In our tests on 16 small magnets a tenth of its runs failed, and only four crystals had a result after four or more hours on 16 CPUs. Four elements that it doesn't take here converged in it to energies that seem too low by over 0.1 eV per atom, and a compound could do the same.", "caveats": ["Spin–orbit coupling, which is left out, may narrow or close this gap. In our tests on 266 insulators with bismuth, pooled over methods from PBE and r²SCAN to hybrids and G₀W₀, it took 0.45 eV off the gap in the median, and up to 1.7.", "In our tests this functional took one or more elements, which it isn't run on, to energies that seem too low by over 0.1 eV per atom. A compound could do the same.", "The real crystal has Pb and Bi partly mixed. This is an ordered model of it."]}, "values": {"volume_Å3_per_atom": 30.07, "density_g_per_cm3": 7.62, "formation_energy_eV_per_atom": -0.57, "band_gap_eV": 0.84, "least_direct_gap_eV": 0.84, "magnetic_order": "none"}, "structure": {"cell": {"a": 14.226, "b": 4.267, "c": 23.943, "beta": 96.78}, "sites": [["Pb", "2a", 0, 0, 0], ["Pb", "4i", 0.1457, 0, 0.5422], ["Pb", "4i", 0.2577, 0, 0.2859], ["Pb", "4i", 0.4778, 0, 0.1621], ["Bi", "4i", 0.2571, 0, 0.9138], ["Bi", "4i", 0.44, 0, 0.6234], ["Se", "2d", 0, 0.5, 0.5], ["Se", "4i", 0.0761, 0, 0.651], ["Se", "4i", 0.1219, 0, 0.1167], ["Se", "4i", 0.1518, 0, 0.8084], ["Se", "4i", 0.209, 0, 0.4074], ["Se", "4i", 0.3679, 0, 0.0409], ["Se", "4i", 0.3842, 0, 0.7307]], "relaxed_in": "r²SCAN-L", "starting_structure": "a calculated one from the Materials Project", "before_relaxation": {"space_group": "C2/m", "cell": {"a": 14.303, "b": 4.3, "c": 23.938, "beta": 97.31}, "sites": [["Pb", "2a", 0, 0, 0], ["Pb", "4i", 0.1465, 0, 0.542], ["Pb", "4i", 0.2673, 0, 0.2819], ["Pb", "4i", 0.4892, 0, 0.1632], ["Bi", "4i", 0.2515, 0, 0.9133], ["Bi", "4i", 0.4385, 0, 0.6227], ["Se", "2d", 0, 0.5, 0.5], ["Se", "4i", 0.0767, 0, 0.6525], ["Se", "4i", 0.1264, 0, 0.1182], ["Se", "4i", 0.1423, 0, 0.8068], ["Se", "4i", 0.2078, 0, 0.4104], ["Se", "4i", 0.3684, 0, 0.0399], ["Se", "4i", 0.3769, 0, 0.7303]]}}, "notes_on_the_results": {"notes": ["Relaxed Pb₇Bi₄Se₁₃: space group C2/m, 24 atoms in the primitive cell, 30.07 Å³ per atom, 7.62 g/cm³", "Neighbours: Pb1 and Pb4 have 6 Se at 2.96 to 3.23 Å [PbSe₆ octahedron, angles 83 to 99°]. Pb2 has 6 Se at 2.89 to 3.45 Å. Pb3 has 7 Se at 2.93 to 3.46 Å. Bi1 and Bi2 have 6 Se at 2.78 to 3.26 Å [BiSe₆ octahedron, uneven bonds, angles 85 to 95°]. Se1 has 4 Pb at 3.06 Å and 2 Bi at 3.17 Å. Se2 has 3 Pb (1 at 2.89 and 2 at 3.40 Å) and 2 Bi at 2.90 Å. Se3 has 2 Bi at 2.89 Å and 3 Pb (1 at 3.11 and 2 at 3.23 Å). Se4 has 1 Bi at 2.78 Å and 4 Pb (2 at 2.96 and 2 at 3.46 Å). Se5 has 2 Bi at 3.04 Å and 4 Pb (1 at 3.07, 2 at 3.11 and 1 at 3.45 Å). Se6 has 3 Bi (2 at 3.06 and 1 at 3.26 Å) and 3 Pb (2 at 3.08 and 1 at 3.13 Å). Se7 has 1 Bi at 2.78 Å and 3 Pb (2 at 2.93 and 1 at 3.04 Å).", "DFT ends in this structure both from the starting structure and from a learned potential's guess.", "Formation energy: −0.570 eV per atom, from fcc Pb (space group Fm-3m), rhombohedral Bi (space group R-3m) and trigonal Se (space group P3_121).", "Magnetism: no moments survive from a start with parallel spins.", "Band gap (r²SCAN-L): 0.84 eV, direct, at the zone-boundary point k = (1, 0, −0.5). Spin–orbit coupling, which is left out, may narrow or close this gap. In our tests on 266 insulators with bismuth, pooled over methods from PBE and r²SCAN to hybrids and G₀W₀, it took 0.45 eV off the gap in the median, and up to 1.7. Here k is in the reciprocal axes of the conventional cell."]}, "run_times": {"this_calculation": ["The learned potential PET-MAD, first guess at the structure, which DFT may not use (24 atoms): 15 s on 4 vCPUs (AMD EPYC).", "VASP, r²SCAN-L single point, 2 runs (24 atoms, 12 k-points, spin-polarised, light settings): 5.8 to 8.2 min each on 16 vCPUs (AMD EPYC).", "The learned potential PET-OMat, finite-difference Hessian to precondition DFT's relaxation, 4 runs (24 atoms): 10 to 25 s each on 4 vCPUs (AMD EPYC), summing to 65 s.", "VASP, r²SCAN-L relaxation, 3 runs (24 atoms): from 20 min (12 k-points, 5 steps) to 34 min (20 k-points, 3 steps) on 16 vCPUs (Intel Xeon), summing to 80 min.", "VASP, r²SCAN-L relaxation (24 atoms, 40 k-points, 3 steps): 25 min on 32 vCPUs (AMD EPYC).", "VASP, r²SCAN-L single point with band energies (24 atoms, 40 k-points, bands at 137 k-points): 36 min on 32 vCPUs (AMD EPYC).", "Together these used 58 vCPU-hours."]}}